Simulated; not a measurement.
{"formula": "Sr5Au3", "space_group": "I4/mcm", "property": "relaxed structure and formation energy", "method": {"name": "r²SCAN", "program": "dft", "known_error": "On alloys and other crystals with few anions or none in our tests, it missed measured formation enthalpies by 0.05 eV per atom and volumes by 1.5% on average. Its competing phases and elements may have used any of our builds. Put on one zero, their energies agreed within 0.13 meV per atom in nine of ten, but about one magnetic run in fifty ended in another state."}, "notes": ["A learned potential took the relaxation's first steps, and DFT finished it. No distortion of lower symmetry was looked for, except any that an order of spins or orbitals brings, so the crystal may be unstable against one.", "The values with spin–orbit coupling rest on a further run, with no atom moved. All the others leave it out.", "The hull is built from a list of measured and predicted phases of these elements, in the same method. Most of those were relaxed by a learned potential and then loosely by DFT, which in a few left the potential's cell as it was.", "In our tests the cohesive energies of 22 transition metals missed by 0.4 eV per atom on average, and a compound carries its elements' errors in proportion.", "The states at the Fermi level are averaged over about 0.1 eV.", "A label such as Sr1 counts that element's sites, in the structure's order.", "The formation energy is relative to fcc Sr (ferromagnetic in r²SCAN, unlike the real metal; the moments lower that metal by about 8 meV per Sr atom) and fcc Au.", "Our list of phases has no other structure of this formula, so none was compared."], "values": {"formation_energy_eV_per_atom": -0.643, "energy_above_hull_meV_per_atom": 11, "cohesive_energy_eV_per_atom": 3.05, "band_gap_eV": 0.0, "states_at_fermi_level_per_eV_per_atom": 0.56, "unenhanced_sommerfeld_coefficient_mJ_per_K2_per_mol_of_atoms": 1.32, "density_g_per_cm3": 6.41, "volume_Å3_per_atom": 33.34, "magnetic_order": "none", "formation_energy_with_spin_orbit_eV_per_atom": -0.648, "band_gap_with_spin_orbit_eV": 0.0, "states_at_fermi_level_with_spin_orbit_per_eV_per_atom": 0.61, "dimensions_of_bonding": 3, "is_polar": false, "nearest_neighbours_Å": {"Au–Au": 2.9, "Sr–Au": 3.26}, "neighbours": {"Sr1": "6 Au (4 at 3.26 and 2 at 3.92 Å) and 8 Sr at 3.79 Å", "Sr2": "5 Au (1 at 3.27, 2 at 3.34 and 2 at 3.49 Å) and 4 Sr (2 at 3.79, 1 at 3.83 and 1 at 4.00 Å)", "Au1": "10 Sr (8 at 3.49 and 2 at 3.92 Å)", "Au2": "1 Au at 2.90 Å and 8 Sr (2 at 3.26, 2 at 3.27 and 4 at 3.34 Å)"}, "lowest_mixture_of_other_formulas": [{"formula": "Sr3Au2", "space_group": "R-3", "share_of_atoms": 0.625, "formation_energy_eV_per_atom": -0.693, "structure_is_from": "the Materials Project"}, {"formula": "Sr2Au", "space_group": "Pbca", "share_of_atoms": 0.375, "formation_energy_eV_per_atom": -0.59, "structure_is_by_analogy": true}], "energy_above_that_mixture_meV_per_atom": 11}, "structure": {"cell": {"a": 8.246, "c": 15.692}, "sites": [["Sr", "4c", 0, 0, 0], ["Sr", "16l", 0.1716, 0.6716, 0.1428], ["Au", "4a", 0, 0, 0.25], ["Au", "8h", 0.3756, 0.8756, 0]], "relaxed_in": "r²SCAN", "before_relaxation": {"source": "a calculated one from the Alexandria database", "space_group": "I4/mcm", "cell": {"a": 8.307, "c": 15.747}, "sites": [["Sr", "4c", 0, 0, 0], ["Sr", "16l", 0.1703, 0.6703, 0.1429], ["Au", "4a", 0, 0, 0.25], ["Au", "8h", 0.3733, 0.8733, 0]]}}, "notes_on_the_results": {"notes": ["The relaxed crystal is itself among the listed phases, one built by analogy.", "No lower state came from starting with parallel or opposed spins."]}, "run_times": {"relaxation_and_ground_state": ["The learned potential PET-MAD, first guess at the structure, which DFT may not use (16 atoms): 19 s on 4 vCPUs (AMD EPYC).", "r²SCAN single point, 7 runs (16 atoms): from 14 s (75 k-points, light settings) to 39 s (75 k-points, spin-polarised, light settings) on 4 vCPUs (AMD EPYC), summing to 3.2 min.", "r²SCAN single point, 6 runs: from 12 s (16 atoms, 200 k-points) to 2.2 min (16 atoms, 75 k-points, spin-polarised, light settings) on 16 vCPUs (AMD EPYC), summing to 5.6 min.", "r²SCAN relaxation (16 atoms, 75 k-points, 4 steps): 10 s on 16 vCPUs (AMD EPYC).", "r²SCAN single point with band energies (16 atoms, 5×5×5 k-mesh, bands at 61 k-points): 22 s on 16 vCPUs (AMD EPYC).", "r²SCAN single point with density of states (16 atoms, 32 k-points, 256-point k-mesh for the density of states): 13 s on 16 vCPUs (AMD EPYC).", "r²SCAN+SOC single point with density of states (16 atoms, 32 k-points, 256-point k-mesh for the density of states): 51 s on 16 vCPUs (AMD EPYC).", "Together these used 2.2 vCPU-hours."]}}